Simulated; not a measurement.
{"fragment": "CF3", "formula": "CF3", "covered_by": "I*, 4 in the cell, or 4.0 a nm²", "face": "Rh(111)", "about": "Part of a network of reactions for the thermal atomic layer deposition of Rh on itself. The slab was cut from the crystal at rev-vdW-DF2's lattice (a = 3.811 Å), and is 6.6 Å thick, with its lowest 50% of atoms held. In rev-vdW-DF2's tests of this slab with Cl, CO and an adatom, a finer k-mesh than the energies' moved an energy of adsorption by up to 0.01 eV (0.6%), a wider cell (where the site was the same) by 0.04 eV (2.1%), and more held layers by 0.06 eV (3.0%), where the percentages are of those energies' mean size. The clean slab has no moment in rev-vdW-DF2, but r²SCAN+rVV10 has a magnetic state that is 3 meV an atom lower, which isn't used.", "method": "Plane-wave PAW DFT in our DFT code. rev-vdW-DF2 made the structures and vibrations, from starts that learned potentials proposed, and r²SCAN+rVV10, optB88-vdW and RPBE are single points on those structures. optB88-vdW is close kin to rev-vdW-DF2, so their agreement shows little. RPBE has no dispersion, so it binds large fragments too weakly, to the slab and to each other. A star marks what is adsorbed. Energies are electronic, with no zero-point energy unless they say so. PET-MAD ran with D3 dispersion. The slab is Rh64, with its lowest 32 atoms held, in a cell of 1.01 nm² by 22.5 Å, with a dipole correction. Its k-mesh is 2×2 shifted for structures and 3×3 shifted for energies, which are extrapolated from a Gaussian smearing of 0.2 eV. Each energy had a search for lower electronic states. rev-vdW-DF2's also tested for a magnet, and the other methods have spin only where it found one. In a bond or a structure the slab's atoms are marked (s) and the layer's (l), and z is from the slab's highest atom under the layer alone. Atoms count as bonded within 1.22 times the sum of their covalent radii plus 0.1 Å, and hollows of different stacking aren't told apart. Wavenumbers are with the slab held still, so by the reduced mass the stretch of a bond to one of its atoms is too low, by up to about half where that atom is much the lighter. The layer is held still too, so the stretch of a heavy atom's bond to one of its light atoms can be several times too low. The layer's copies are spectators, and whatever the equation names is added to them. Every structure has that same count, which stay whole on the slab but are arranged anew, and its energy is taken against the layer alone, as its own search arranged it, which needn't be the lowest way. What is added can squeeze the spectators into the rest of a small cell, which can cost more than on a wide face at this coverage. Only a metal atom that is added, bare or in a complex, may bond to spectators, and not if one of its ligands is their like. Any other bond to one counts as another species, and so as another step. Whether such a layer would form, or last at a process's temperature, isn't tested here.", "the_layer_alone_in_rev-vdW-DF2": {"copies_by_their_bonds": {"I to 3 Rh": 4}}, "known_errors": ["Against 9 binding energies of H, O and small molecules on Ru, Rh and Ir, derived from measurements, the mean absolute error was 0.33 eV (29% of the mean size) in rev-vdW-DF2, 0.49 (43%) in r²SCAN+rVV10, 0.33 (29%) in optB88-vdW and 0.29 (25%) in RPBE. In rev-vdW-DF2, all of them were too strong. RPBE's error is mostly that of NH₃ and two alkanes, which it binds too weakly or not at all. In rev-vdW-DF2, 7 differences between them of over 0.2 eV (0.61 on average) were 25% off, and 100% had the right sign. So rev-vdW-DF2 missed our pass mark (0.2 eV and 25%, with differences under 50% off and 85% right in sign). Trends between faces are barely tested. No measured case had a halogen, a precursor or a large ligand, or was on Mo or a compound.", "That check is of clean faces. Among spectators only two values were checked, water's binding among O on Ru and CO's barrier to burning among O on Rh (with 0.44 of a layer, against the measured 0.5), and the mean absolute error was 0.18 eV (20% of the mean size) in rev-vdW-DF2, 0.33 (37%) in r²SCAN+rVV10, 0.18 (21%) in optB88-vdW and 0.27 (30%) in RPBE. These are too few for a pass.", "A lower arrangement may exist. A fragment that is no step's reactant has seldom had such a start.", "Of 161 random states and tops on covered faces, a search twice as long from another seed found one lower by over 0.1 eV for 29 (18%), by 1.12 eV at most, and only a higher one for 25. It found one for 1 of the 2 that had none.", "In 14 random cases with no spin in the narrower cells, VASP's r²SCAN+rVV10 gave the saddles' heights over their two ends within 0.008 eV of this program's on average (1.0% of their mean size), and 0.04 eV at worst."], "search": "The learned potential PET-MAD relaxed 72 starts, and then 32 changes to the lowest. Some were set aside, as it bonded to a spectator (19 starts). Another learned potential relaxed the lowest again. DFT relaxed 2 of the proposed structures.", "reaction": "3 HF(g) + CH4(g) → CF3* + 3.5 H2(g)", "its_energy_eV": {"covered": {"rev-vdW-DF2": 2.07, "r²SCAN+rVV10": 1.98, "optB88-vdW": 1.91, "RPBE": 3.18, "range": "1.27 eV, 56% of their mean size (0.16 eV without RPBE)", "signs": "agree"}, "clean": {"rev-vdW-DF2": 2.1, "r²SCAN+rVV10": 2.0, "optB88-vdW": 1.96, "RPBE": 2.98}}, "rise_from_the_clean_face_eV": {"rev-vdW-DF2": -0.03, "r²SCAN+rVV10": -0.02, "optB88-vdW": -0.06, "RPBE": 0.2, "range": "0.26 eV, of values near zero (0.04 eV without RPBE)", "signs": "differ, but only by RPBE's"}, "in_rev-vdW-DF2": {"bonded": "C to 1 Rh", "bonded_on_the_clean_face": "C to 1 Rh", "bonds_to_the_slab_Å": {"C2–Rh(s)": [2.03]}, "own_bonds_Å": {"F1–C2": 1.38, "C2–F3": 1.38, "C2–F4": 1.38}, "bader_charge_e": -0.42, "bader_charges_e": {"F1": -0.64, "C2": 1.51, "F3": -0.64, "F4": -0.64}, "work_function_eV": {"the_layer_alone": 4.45, "with_it": 4.82}, "wavenumbers_cm-1": "61 62 68 215 226 227 488 488 674 919 921 956", "to_the_nearest_spectators_Å": ["F1–I(l) 3.59", "F4–I(l) 3.61", "F3–I(l) 3.62"], "structure_Å": "F1 0.00 0.00 2.74; C2 -0.76 -1.01 2.18; F3 -0.27 -2.17 2.75; F4 -2.01 -0.85 2.74; Rh(s) -0.74 -1.02 0.15; I(l) -2.06 2.89 2.14; I(l) -3.46 -4.10 2.14; I(l) 3.28 -1.83 2.14"}, "run_times": ["a search for a fragment's layers with the learned potential PET-MAD (74 atoms): 710 s on 16 vCPUs (AMD EPYC).", "anneals by molecular dynamics, and relaxations with a learned potential, and not DFT (68 atoms): 116 s on one shared H100.", "relaxations with a learned potential, and not DFT, 2 runs (68 to 72 atoms): 1 to 2 s each on one shared H100.", "rev-vdW-DF2 relaxation of a slab in our DFT code, 6 runs (68 to 72 atoms): 39 to 98 s each on 16 vCPUs (AMD EPYC, Intel Xeon).", "rev-vdW-DF2 single point on a slab in our DFT code, with a search for lower electronic states, 3 runs (68 to 72 atoms): 21 to 367 s each on 16 vCPUs (AMD EPYC).", "a search for a fragment's poses with the learned potential PET-MAD (68 atoms): 298 s on 16 vCPUs (AMD EPYC).", "a search for a fragment's poses among spectators with the learned potential PET-MAD (72 atoms): 416 s on 16 vCPUs (Intel Xeon).", "r²SCAN+rVV10 single point on a slab in our DFT code, with a search for lower electronic states, 2 runs (68 to 72 atoms): 128 to 133 s each on 16 vCPUs (AMD EPYC).", "optB88-vdW single point on a slab in our DFT code, with a search for lower electronic states, 2 runs (68 to 72 atoms): 70 to 118 s each on 16 vCPUs (AMD EPYC, Intel Xeon).", "RPBE single point on a slab in our DFT code, with a search for lower electronic states, 2 runs (68 to 72 atoms): 33 to 39 s each on 16 vCPUs (AMD EPYC, Intel Xeon).", "rev-vdW-DF2 force constants of an adsorbate by finite differences in our DFT code (72 atoms): 653 s on 16 vCPUs (Intel Xeon)."]}